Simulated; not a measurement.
{"formula": "BaAg2GeAs", "space_group": "I4mm", "property": "orbital make-up of the electronic states", "method": {"name": "r²SCAN, with Löwdin's projections of the states", "program": "our DFT code", "known_error": "In our tests on 61 crystals, our DFT code and VASP agreed within 0.05 eV on a centre and 1 point on a share nine times in ten, but another choice of orbitals often changes a share by 10 to 60% of itself, and typically moves a centre by 0.1 eV, or by 0.3 for an early metal's d and 0.7 for a metal's p."}, "notes": ["Our DFT code projects the states on free atoms' orbitals, made orthogonal by Löwdin's method, and our own script averages over energy, so counts and shares are approximate.", "A shell's centre is the mean energy of the middle 80% of its filled states, over all its element's atoms, and its marks are the means around their 10% and 90% points. Its count includes its share of the bonds, so a formally empty shell has one too.", "Energies are from the Fermi level, and states are counted down to −12 eV, or −17 for Ba 5p, Ge 4s, Ge 4p, As 4s and As 4p. A shell may have gaps between its marks, so its centre is a mean and needn't be a level. Weight in a distant band can pull a mark far out, and the centre too.", "Densities of states are of both spins, and are converged to about 5%, except beside narrow peaks and in dips. Those at the Fermi level are averaged over about 0.1 eV, so beside a steep edge they take in its tail.", "The rest of the states lies in shells that aren't named, such as most elements' outer s, or in no orbital, as between the atoms. Most metals' empty p shells aren't projected on, so their neighbours' counts and shares take in part of that weight.", "The empty d shell of Ba is projected on for the shares, and not for the counts.", "The d shell of Ba is wide enough to take in part of the neighbours' states, so its weight at the Fermi level can be too high.", "These states are calculated without spin–orbit coupling, which would split Ba 5p."], "structure": {"cell": {"a": 4.603, "c": 10.97}, "sites": [["Ba", "2a", 0, 0, 0], ["Ag", "4b", 0, 0.5, 0.2497], ["Ge", "2a", 0, 0, 0.6289], ["As", "2a", 0, 0, 0.4012]], "relaxed_in": "r²SCAN", "starting_structure": "a calculated one from the Open Quantum Materials Database"}, "values": {"filled_shells": {"Ba 5p": {"electrons_per_atom": 6.0, "centre_eV": -13.56, "lower_mark_eV": -13.8, "upper_mark_eV": -12.6}, "Ag 4d": {"electrons_per_atom": 9.8, "centre_eV": -4.89, "lower_mark_eV": -5.5, "upper_mark_eV": -3.8}, "Ge 4s": {"electrons_per_atom": 1.6, "centre_eV": -8.54, "lower_mark_eV": -11.3, "upper_mark_eV": -3.1}, "Ge 4p": {"electrons_per_atom": 3.4, "centre_eV": -2.72, "lower_mark_eV": -6.8, "upper_mark_eV": -0.5}, "As 4s": {"electrons_per_atom": 1.8, "centre_eV": -10.82, "lower_mark_eV": -12.3, "upper_mark_eV": -5.6}, "As 4p": {"electrons_per_atom": 4.2, "centre_eV": -2.86, "lower_mark_eV": -6.1, "upper_mark_eV": -1.0}}, "states_at_the_fermi_level_per_eV_per_atom": 0.24, "mean_states_per_eV_per_atom_in_ranges_from_the_fermi_level": {"−1.5 to 0 eV": 0.36, "−0.3 to 0 eV": 0.28, "0 to 0.3 eV": 0.22, "0 to 1.5 eV": 0.27}, "shares_at_the_fermi_level_percent": {"Ge 4p": 40, "As 4p": 20, "Ba 5d": 16, "Ag 4d": 10, "Ge 4s": 2, "As 4s": 2, "the rest": 10}, "states_at_the_fermi_level_per_eV_per_atom_of_its_element": {"Ba 5d": 0.2, "Ag 4d": 0.059, "Ge 4s": 0.027, "Ge 4p": 0.49, "As 4s": 0.021, "As 4p": 0.24}}, "ground_state": {"method": "r²SCAN", "program": "our DFT code", "energy_above_hull_meV_per_atom": 62, "magnetic_order": "none"}, "notes_on_the_results": {"notes": ["Within 1.5 eV of the Fermi level the density of states, per eV and atom and averaged over about 0.1 eV, is highest (0.61) at the lower end of that range. Within 1.5 eV of the Fermi level it is lowest (0.17) at +0.70 eV."]}, "run_times": {"this_property": ["Our DFT code, r²SCAN single point with density of states, 2 runs (5 atoms, 9×9×9 k-mesh, 16×16×16 k-mesh for the density of states): 64 to 65 s each on 4 vCPUs (AMD EPYC).", "Of these, the runs added for the analysis of the shells (methods run: r²SCAN) used 4.3 vCPU-minutes.", "Of these, the runs added for the analysis of the Fermi level (methods run: r²SCAN) used 4.3 vCPU-minutes.", "A calculation may also rest on runs that weren't added for it."]}}